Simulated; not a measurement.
{"formula": "YAgGa", "space_group": "Imm2", "property": "optical response and colour of a metal", "method": {"name": "r²SCAN", "program": "dft", "known_error": "In our tests on 21 metals, its reflectance near 633 nm missed the measured one by 4 percentage points in the median, but by 19 to 28 in copper, TiN and AuAl₂, and in an earlier test by 38 in VN."}, "notes": ["The spectrum is that of independent particles, without local fields or spin–orbit coupling. The free electrons' damping isn't calculated, but taken as 0.1 eV. The transitions between bands are smeared by 0.1 eV, and their lifetimes, which would smooth peaks and dips, are left out.", "A reflectance is a flat surface's at normal incidence, and the colour is that of its mirror reflection in daylight. They and ε are means over polarisations. The film is free-standing and has that mean ε, and the sunlight is AM1.5G. The sphere is far smaller than the wavelength, and a value for a range is a mean over photon energy.", "r²SCAN puts the filled d bands of Ag too high, so any transitions from them begin too low, in a true metal by some tenths of an eV.", "The lowest plasmon is taken as the first energy at which ε₁ rises through zero with an ε₂ under 2, or under 5 if that zero is sharp. The strongest peak of energy loss can lie far higher. Over 8 eV ε₁ often grazes zero, so the plasmon can be many eV wide, and another zero could have counted. Its energy hasn't been tested against measurement."], "caution": "The crystal's structure or ground state is in some doubt; see the notes after the results.", "values": {"unscreened_plasma_energy_of_free_electrons_eV": 3.51, "least_unscreened_plasma_energy_over_polarisations_eV": 3.13, "polarisation_of_plasmon_and_onset": "along a", "lowest_plasmon_eV": 12.85, "interband_onset_eV": null, "reflectance_percent": {"450 nm": 42, "550 nm": 51, "633 nm": 56, "650 nm": 57}, "permittivity_at_633_nm": {"ε1": -4.3, "ε2": 16}, "interband_ε2": {"0.5 eV": 32, "0.75 eV": 20, "1 eV": 31, "1.25 eV": 44, "1.5 eV": 26, "2 eV": 16, "3 eV": 9.8, "5 eV": 7.6}, "plasmonic_quality_−ε1/ε2_at_633_nm": 0.26, "colour_CIELAB": {"L*": 77, "a*": 1, "b*": 10, "C*": 10}, "sunlight_absorbed_by_an_opaque_piece_percent": 44, "daylight_through_a_10_nm_film_percent": 32, "width_of_hyperbolic_range_eV": 0.0, "absorption_of_a_small_sphere_in_water_um2_per_um3": {"400 to 700 nm": 20, "700 to 1350 nm": 4.9}, "mean_interband_ε2_from_800_to_2500_nm": 30}, "structure": {"cell": {"a": 4.554, "b": 7.031, "c": 7.834}, "sites": [["Y", "2a", 0, 0, 0], ["Y", "2b", 0, 0.5, 0.0529], ["Ag", "4d", 0, 0.2212, 0.3614], ["Ga", "4d", 0, 0.3002, 0.6934]], "relaxed_in": "r²SCAN", "starting_structure": "a guess, made by putting other elements into another crystal's structure, and relaxing or resizing it with learned potentials"}, "ground_state": {"method": "r²SCAN", "program": "dft", "energy_above_hull_meV_per_atom": 0, "magnetic_order": "none"}, "notes_on_the_results": {"notes": ["The free electrons' plasma energy is 3.51 eV (3.7 along a, 3.7 along b and 3.1 along c). The plasmon is given for light polarised along a, where the crystal conducts best. That polarisation's ε₁ first rises through zero at 0.75 eV, but with an ε₂ of 26 that is too damped to count as a plasmon. The lowest zero that is sharp, or has little loss, is the plasmon at 12.85 eV. By axis, the lowest plasmons are: none under 8 eV (a zero at 0.75 eV is too damped) along a, 7.26 eV (a zero at 0.57 eV is too damped) along b and none under 8 eV (a zero at 0.80 eV is too damped) along c.", "Up to 8 eV, the mean ε₂ of the transitions between bands has a local peak of 51 at 1.2 eV. For light polarised along a, the ε₂ of the transitions between bands is already over 1 at 0.3 eV, the lowest energy that is looked at, so no onset is given. A clear window, in which it stays under 1 just above the plasmon, is looked for only where the plasmon lies under 5 eV.", "At 633 nm, by axis, ε is −1.4 + 13i along a, −9.9 + 17i along b and −1.4 + 19i along c. Depending on the polarisation, it reflects 49% along a, 65% along b and 55% along c, a contrast of 16 points.", "The absorption of a small sphere of it in water has no strong, clear peak between 0.5 and 5 eV, but rises to 75 μm² per μm³ by 5 eV. The sphere's plasmon needs ε₁ near −3.5 and a small ε₂.", "From 2.10 eV to 3.23 eV, ε₁ is negative for one polarisation and positive for another, and that is the widest of several such stretches. But to count as hyperbolic it has to be larger in size than ε₂ in both, and no such range is 0.05 eV wide. Within that stretch it comes nearest at 2.26 eV, where ε is 2.0 + 12i along a, −6.1 + 11i along b and −3.2 + 15i along c.", "The remaining notes are on the crystal's structure and ground state.", "Learned potentials relaxed some other structures of this formula and put them higher, and DFT didn't calculate them, so one may still be lower."]}, "run_times": {"this_property": ["r²SCAN single point with independent-particle optics (6 atoms, 600 k-points, 91 bands, k·p interpolation between the k-points): 99 s on 4 vCPUs (AMD EPYC)."]}}